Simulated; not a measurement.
{"formula": "Mg4RhZn3", "space_group": "P4/mmm", "property": "Bader charges", "method": {"name": "r²SCAN, with Bader's analysis of the density", "program": "our DFT code", "known_error": "In our tests on over 100 crystals, our DFT code's and VASP's mean charges of an element differed by 0.01 e in the median, and by about 0.3 e at most, in perchlorates, where our DFT code's match a calculation with all the electrons."}, "notes": ["Sites are numbered by element in the order of the structure's list, and are given only where an element's atoms differ by 0.05 e or more.", "A Bader charge is not an oxidation state: in a salt it's usually smaller, and in an alloy it also counts how the atoms share the space.", "Our own script averages the atoms' charges, and gives any maximum of the density on a bond between two like atoms of a non-metal or metalloid to those atoms.", "Electrons between the atoms, as in an electride, count as an atom's unless the density has a maximum there."], "values": {"mean_charges_e": {"Mg": 1.56, "Rh": -2.38, "Zn": -1.29}, "charges_of_unlike_sites_e": {"Zn1": -1.21, "Zn2": -1.22, "Zn3": -1.43}, "mean_basin_volumes_Å3": {"Mg": 5.9, "Rh": 31.4, "Zn": 25.3}}, "structure": {"cell": {"a": 4.474, "c": 6.544}, "sites": [["Mg", "4i", 0, 0.5, 0.2397], ["Rh", "1a", 0, 0, 0], ["Zn", "1b", 0, 0, 0.5], ["Zn", "1c", 0.5, 0.5, 0], ["Zn", "1d", 0.5, 0.5, 0.5]], "relaxed_in": "r²SCAN", "starting_structure": "a calculated one from the Alexandria database"}, "ground_state": {"method": "r²SCAN", "program": "our DFT code", "energy_above_hull_meV_per_atom": 81, "magnetic_order": "none"}, "run_times": {"this_property": ["Our DFT code, r²SCAN single point with Bader charges (8 atoms, 640 k-points): 18 s on 4 vCPUs (AMD EPYC)."]}}